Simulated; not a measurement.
{"formula": "RbTlGeOSeS", "space_group": "C2/m", "property": "Bader charges", "method": {"name": "r²SCAN+rVV10, with Bader's analysis of the density", "program": "our DFT code", "known_error": "In our tests on over 100 crystals, our DFT code's and VASP's mean charges of an element differed by 0.01 e in the median, and by about 0.3 e at most, in perchlorates, where our DFT code's match a calculation with all the electrons."}, "notes": ["A Bader charge is not an oxidation state: in a salt it's usually smaller, and in an alloy it also counts how the atoms share the space.", "Our own script averages the atoms' charges, and gives any maximum of the density on a bond between two like atoms of a non-metal or metalloid to those atoms.", "The values leave out spin–orbit coupling.", "The remaining notes are on the crystal's structure and ground state.", "The gap in r²SCAN+rVV10 is typically 20 to 30% too narrow, by our tests."], "structure": {"cell": {"a": 12.86, "b": 6.579, "c": 9.655, "beta": 128.9}, "sites": [["Rb", "4i", 0.2196, 0, 0.1186], ["Tl", "4i", 0.0963, 0, 0.3812], ["Ge", "4i", 0.3988, 0, 0.827], ["O", "4g", 0, 0.3065, 0], ["Se", "4i", 0.4208, 0, 0.6095], ["S", "4i", 0.1986, 0, 0.7457]], "relaxed_in": "r²SCAN+rVV10", "starting_structure": "a calculated one from the Open Quantum Materials Database"}, "values": {"mean_charges_e": {"Rb": 0.84, "Tl": 0.55, "Ge": 1.71, "O": -1.3, "Se": -0.8, "S": -1.0}, "mean_basin_volumes_Å3": {"Rb": 28.3, "Tl": 31.2, "Ge": 11.7, "O": 17.2, "Se": 37.1, "S": 33.4}}, "ground_state": {"method": "r²SCAN+rVV10", "program": "our DFT code", "energy_above_hull_meV_per_atom": 30, "magnetic_order": "none"}, "notes_on_the_results": {"notes": ["The remaining notes are on the crystal's structure and ground state.", "The crystal's relaxation began in space group P-1 with 12 atoms in the primitive cell, and ended within 0.03 Å of the higher symmetry of space group C2/m."]}, "run_times": {"this_property": ["Our DFT code, r²SCAN+rVV10 single point with Bader charges (12 atoms, 140 k-points): 16 s on 16 vCPUs (AMD EPYC)."]}}